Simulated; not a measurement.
{"material": "amorphous SiO₂/largely crystalline HfO₂ with an oxide layer of 50% Be and 50% Ga", "family": "dipole layers between amorphous silica and largely crystalline hafnia", "design": {"dopant": "Be", "codopant": "Ga", "share": 50}, "added_cations_1e14_per_cm2": {"Be": 3.63, "Ga": 3.63}, "method": "Learned potentials made this structure. NEP89 quenched the two films, and PET-MAD relaxed them, and then, with every mass set to 25 u, melted the middle of the stack at 5000 K, held it at 3200 K for 4.5 ps, cooled it to 1400 K in 9 ps and then to 100 K, and relaxed it. r²SCAN at 500 eV (PAW, Γ point, dipole correction) then relaxed it for up to 12 steps, towards 0.12 eV/Å. Atoms tagged 0 stayed where the potentials put them, and those tagged 2 moved as one body. The undoped stacks' and crystalline oxides' values were calculated beforehand in the DFT code, with the same PAW files. A threshold shift is the vacuum step of a blank, which is the same stack with a layer of HfO₂, less this stack's.", "check_against_measurements": "This method missed its check: for six elements, differences between mean shifts were 0.32 V off, where 0.25 was allowed and predicting no change gives 0.44. That supports a large change's direction, and not its size. The other quantities are unchecked. No measured shift was compared for Be. No measured shift was compared for Ga.", "limits": "There is no silicon channel, gate metal or fixed charge, and the layer was put at the interface by hand. The potentials have no explicit long-range electrostatics. PET-MAD's energies favour large dipoles more than r²SCAN's do, so it probably exaggerates differences between layers. The slab's free faces can set its gap. The melt's height is fixed by an assumed volume for each oxide, which the added thickness mostly repeats.", "note": "This is one small glass. Its step scatters from glass to glass by 0.6 to 1.2 V, depending on the layer, so only the mean of many is a prediction. A state's shares are as the DFT code divides it among the atoms, and another division would give other shares.", "zero_of_the_shifts": "The blank only adds HfO₂ to HfO₂, which should shift nothing, yet its vacuum step lies 0.26 ± 0.05 V from that of the stack with no layer, for an unknown cause. So the zero of these shifts is unsure by about that much, and those from the blank were mostly more negative than the measured ones.", "threshold_shift_of_all_cells_V": {"mean": 0.03, "standard_error": 0.076, "cells": 126, "mean_from_the_stack_with_no_layer": 0.293}, "r2SCAN": {"vacuum_step_hafnia_less_silica_eV": -3.296, "slab_gap_eV": 2.363, "highest_filled_state_shares": {"O": 0.94, "Si": 0.05, "Hf": 0.0, "Ga": 0.0, "Be": 0.01}, "lowest_empty_state_shares": {"O": 0.4, "Si": 0.0, "Hf": 0.6, "Ga": 0.0, "Be": 0.0}, "threshold_shift_V": 1.6, "largest_force_left_eV_per_angstrom": 0.043, "dopants": {"Be": {"effective_coordination_number": 2.87, "oxygen_bond_angstrom": 1.536, "share_of_its_oxygens_on_Si": 0.58, "share_of_its_oxygens_on_Hf": 0.42}, "Ga": {"effective_coordination_number": 3.82, "oxygen_bond_angstrom": 1.863, "share_of_its_oxygens_on_Si": 0.27, "share_of_its_oxygens_on_Hf": 0.8}}, "Si_O_Si_bridges": 41, "oxygens_on_one_Si": 14, "O_O_bonds": 0}, "structure_from_the_learned_potentials": {"cell_angstrom": [10.5, 10.5, 28.0], "elements": "O O O O O Si Si O O O O O O O Si O O Si O O O Si Si Si Si O O Si O O O Si O Si O O O O O O O Si O O O Si O Si O O Si Si O O Si O Si O O Si Si O O O Si O Si O O Si O Si O O O O Hf Hf O Hf Hf O O O O O O O O Hf O O Hf Hf O Hf O Hf Hf O O O Hf O Hf Hf O Hf O Hf O O O O Hf O Hf Hf O Hf O Hf O Hf O O O O O O O O O O O O O O O Hf Hf Hf O O O O O O O O Ga Ga Ga Be Be O Be O O Ga Be O", "tags": "000100001100000111100001011101001111100100100110101111101101001110011110211212212211111222212122211111211222112122121222111211122212112221212112111111111111111111", "positions_angstrom": [[8.595, 2.858, 5.107], [7.49, 2.323, 7.417], [4.572, 2.184, 7.701], [5.534, 7.091, 11.932], [8.938, 7.068, 8.358], [7.246, 3.088, 6.008], [4.482, 1.883, 6.112], [7.182, 4.684, 6.291], [7.778, 3.326, 11.616], [4.698, 0.056, 9.377], [0.291, 10.341, 7.771], [3.583, 8.041, 5.655], [9.866, 8.601, 6.065], [5.073, 6.066, 6.219], [10.054, 2.414, 5.709], [9.937, 4.641, 11.572], [1.514, 5.865, 12.421], [4.872, 1.624, 9.216], [4.024, 4.144, 12.14], [5.875, 2.416, 5.428], [7.478, 7.368, 6.257], [3.532, 6.531, 6.259], [8.811, 2.454, 8.339], [6.129, 7.667, 13.24], [6.568, 6.095, 6.794], [8.851, 3.768, 9.258], [2.203, 9.936, 10.259], [3.338, 3.668, 10.781], [2.935, 6.519, 7.78], [3.533, 4.814, 9.665], [10.207, 0.818, 5.371], [3.209, 9.513, 6.243], [7.594, 6.996, 13.72], [0.858, 9.732, 11.135], [0.61, 0.487, 12.185], [3.602, 9.426, 15.637], [8.986, 1.152, 9.254], [2.65, 5.409, 5.445], [6.499, 6.269, 8.415], [6.319, 1.998, 9.897], [4.184, 0.282, 5.867], [2.167, 3.931, 5.986], [1.104, 5.672, 9.707], [8.343, 9.506, 7.884], [10.048, 2.59, 7.319], [7.623, 6.924, 9.395], [3.762, 2.257, 10.2], [9.527, 10.202, 8.781], [7.96, 5.837, 10.551], [0.786, 3.398, 5.283], [4.842, 8.426, 15.715], [4.935, 3.416, 13.264], [10.084, 9.52, 10.128], [4.134, 8.121, 10.035], [0.946, 4.937, 11.158], [2.064, 4.099, 7.621], [3.523, 9.423, 9.416], [5.908, 4.606, 13.723], [1.741, 9.798, 5.647], [8.584, 4.386, 10.715], [8.673, 8.107, 7.089], [3.147, 9.31, 7.845], [0.855, 8.461, 12.103], [6.306, 9.301, 13.273], [7.407, 10.461, 13.407], [3.262, 2.797, 5.582], [2.335, 5.307, 8.691], [6.935, 8.188, 10.042], [7.646, 0.681, 11.955], [6.851, 2.007, 11.434], [8.82, 9.656, 13.85], [0.245, 10.005, 6.181], [3.931, 2.692, 22.826], [7.47, 3.472, 15.641], [4.589, 7.443, 17.054], [1.489, 2.691, 22.887], [9.557, 0.938, 18.72], [2.638, 4.441, 22.461], [9.139, 7.94, 20.872], [0.061, 0.433, 14.058], [0.05, 6.19, 21.362], [9.179, 9.696, 22.823], [1.948, 8.306, 17.719], [9.828, 7.621, 16.908], [2.814, 0.472, 18.025], [7.684, 6.321, 16.061], [0.399, 9.353, 15.247], [9.179, 2.695, 22.825], [6.737, 2.693, 22.88], [2.637, 0.94, 22.46], [6.418, 0.943, 21.062], [5.084, 7.402, 14.502], [7.884, 4.442, 22.454], [3.698, 4.374, 18.629], [1.489, 9.689, 22.885], [0.052, 2.692, 21.357], [9.141, 0.949, 20.869], [0.803, 2.819, 16.41], [1.947, 10.069, 16.541], [0.31, 0.997, 17.19], [5.728, 1.104, 17.479], [5.076, 4.521, 17.148], [2.638, 7.939, 22.463], [4.037, 2.774, 14.414], [1.0, 6.43, 17.355], [5.3, 6.193, 21.352], [6.414, 4.443, 21.063], [7.885, 7.942, 22.455], [7.248, 7.646, 18.552], [6.466, 2.984, 17.341], [3.891, 0.943, 20.875], [10.368, 6.715, 14.031], [6.738, 6.193, 22.878], [3.931, 9.695, 22.832], [9.113, 8.153, 18.753], [3.889, 7.947, 20.876], [3.603, 7.798, 18.794], [7.888, 0.943, 22.452], [1.166, 0.942, 21.071], [0.053, 9.69, 21.356], [10.105, 6.225, 19.139], [9.229, 4.289, 18.743], [4.916, 2.745, 19.189], [5.3, 2.692, 21.354], [8.188, 10.013, 18.164], [5.648, 2.186, 12.485], [10.454, 2.754, 19.279], [1.164, 4.443, 21.075], [1.491, 6.19, 22.893], [3.934, 6.193, 22.829], [10.41, 9.645, 19.293], [6.739, 9.693, 22.88], [7.316, 4.695, 18.365], [2.357, 3.415, 17.544], [9.136, 4.448, 20.87], [3.887, 4.446, 20.873], [9.179, 6.192, 22.834], [2.461, 6.049, 18.747], [1.166, 7.937, 21.074], [6.312, 6.268, 17.564], [5.3, 9.693, 21.357], [9.12, 7.882, 14.964], [8.232, 2.403, 18.151], [6.416, 7.944, 21.064], [4.953, 6.202, 19.236], [6.293, 9.042, 16.139], [7.24, 1.07, 14.546], [1.75, 3.552, 11.135], [1.8, 1.231, 15.09], [1.47, 3.615, 14.607], [4.306, 0.95, 18.833], [1.363, 5.383, 14.232], [6.43, 9.903, 17.724], [5.508, 7.842, 10.6], [8.148, 2.198, 14.965], [9.694, 2.046, 14.916], [0.658, 7.186, 12.717], [1.956, 6.18, 15.714], [5.053, 9.594, 19.099], [7.204, 5.21, 14.702], [2.6, 2.484, 14.481], [10.348, 4.545, 17.044]]}, "structure_after_r2SCAN": {"cell_angstrom": [10.5, 10.5, 28.0], "elements": "O O O O O Si Si O O O O O O O Si O O Si O O O Si Si Si Si O O Si O O O Si O Si O O O O O O O Si O O O Si O Si O O Si Si O O Si O Si O O Si Si O O O Si O Si O O Si O Si O O O O Hf Hf O Hf Hf O O O O O O O O Hf O O Hf Hf O Hf O Hf Hf O O O Hf O Hf Hf O Hf O Hf O O O O Hf O Hf Hf O Hf O Hf O Hf O O O O O O O O O O O O O O O Hf Hf Hf O O O O O O O O Ga Ga Ga Be Be O Be O O Ga Be O", "tags": "000100001100000111100001011101001111100100100110101111101101001110011110211212212211111222212122211111211222112122121222111211122212112221212112111111111111111111", "positions_angstrom": [[8.595, 2.858, 5.107], [7.49, 2.323, 7.417], [4.572, 2.184, 7.701], [5.541, 7.093, 11.932], [8.938, 7.068, 8.358], [7.246, 3.088, 6.008], [4.482, 1.883, 6.112], [7.182, 4.684, 6.291], [7.797, 3.293, 11.608], [4.685, 0.051, 9.4], [0.291, 10.341, 7.771], [3.583, 8.041, 5.655], [9.866, 8.601, 6.065], [5.073, 6.066, 6.219], [10.054, 2.414, 5.709], [9.922, 4.662, 11.574], [1.541, 5.843, 12.38], [4.867, 1.614, 9.206], [3.929, 4.038, 12.223], [5.875, 2.416, 5.428], [7.478, 7.368, 6.257], [3.532, 6.531, 6.259], [8.811, 2.454, 8.339], [6.186, 7.648, 13.219], [6.568, 6.095, 6.794], [8.858, 3.77, 9.258], [2.219, 9.847, 10.285], [3.303, 3.642, 10.801], [2.935, 6.519, 7.78], [3.499, 4.826, 9.723], [10.207, 0.818, 5.371], [3.209, 9.513, 6.243], [7.658, 6.971, 13.687], [0.855, 9.687, 11.124], [0.646, 0.47, 12.16], [3.678, 9.36, 15.604], [8.993, 1.154, 9.263], [2.65, 5.409, 5.445], [6.499, 6.269, 8.415], [6.323, 1.975, 9.884], [4.184, 0.282, 5.867], [2.167, 3.931, 5.986], [1.076, 5.664, 9.684], [8.343, 9.506, 7.884], [10.048, 2.59, 7.319], [7.627, 6.918, 9.389], [3.772, 2.26, 10.201], [9.527, 10.202, 8.781], [7.93, 5.82, 10.552], [0.786, 3.398, 5.283], [4.929, 8.377, 15.701], [4.969, 3.359, 13.268], [10.08, 9.5, 10.125], [4.175, 8.085, 9.994], [0.926, 4.92, 11.122], [2.064, 4.099, 7.621], [3.538, 9.39, 9.406], [5.951, 4.567, 13.661], [1.741, 9.798, 5.647], [8.574, 4.38, 10.708], [8.673, 8.107, 7.089], [3.147, 9.31, 7.845], [0.787, 8.454, 12.157], [6.36, 9.281, 13.303], [7.463, 10.444, 13.397], [3.262, 2.797, 5.582], [2.335, 5.307, 8.691], [6.964, 8.183, 10.058], [7.673, 0.654, 11.943], [6.871, 1.974, 11.408], [8.876, 9.638, 13.849], [0.245, 10.005, 6.181], [3.982, 2.624, 22.81], [7.562, 3.47, 15.57], [4.669, 7.398, 17.046], [1.541, 2.624, 22.871], [9.638, 0.872, 18.683], [2.69, 4.373, 22.445], [9.19, 7.873, 20.856], [0.13, 0.375, 14.023], [0.102, 6.122, 21.346], [9.231, 9.628, 22.806], [2.014, 8.22, 17.686], [9.895, 7.545, 16.889], [2.9, 0.332, 18.029], [7.739, 6.272, 16.028], [0.459, 9.295, 15.234], [9.23, 2.627, 22.809], [6.789, 2.625, 22.863], [2.689, 0.873, 22.444], [6.47, 0.876, 21.045], [5.184, 7.338, 14.51], [7.936, 4.375, 22.438], [3.779, 4.297, 18.587], [1.54, 9.621, 22.869], [0.103, 2.625, 21.34], [9.193, 0.881, 20.853], [0.873, 2.754, 16.356], [2.022, 9.988, 16.51], [0.41, 0.934, 17.177], [5.823, 1.052, 17.473], [5.158, 4.456, 17.12], [2.689, 7.872, 22.446], [4.163, 2.704, 14.488], [1.075, 6.351, 17.311], [5.351, 6.125, 21.336], [6.466, 4.376, 21.046], [7.937, 7.874, 22.438], [7.328, 7.572, 18.539], [6.567, 2.93, 17.246], [3.942, 0.876, 20.859], [10.433, 6.645, 14.053], [6.79, 6.126, 22.862], [3.983, 9.628, 22.816], [9.19, 8.077, 18.73], [3.941, 7.879, 20.859], [3.665, 7.727, 18.765], [7.939, 0.876, 22.436], [1.218, 0.874, 21.055], [0.105, 9.623, 21.34], [10.182, 6.154, 19.129], [9.302, 4.221, 18.712], [4.975, 2.674, 19.186], [5.352, 2.625, 21.337], [8.259, 9.943, 18.177], [5.666, 2.144, 12.461], [10.503, 2.684, 19.278], [1.216, 4.376, 21.059], [1.542, 6.122, 22.877], [3.985, 6.125, 22.813], [10.48, 9.578, 19.277], [6.79, 9.626, 22.864], [7.388, 4.615, 18.33], [2.438, 3.334, 17.527], [9.187, 4.381, 20.854], [3.938, 4.379, 20.856], [9.231, 6.124, 22.818], [2.538, 5.972, 18.701], [1.218, 7.869, 21.057], [6.391, 6.207, 17.537], [5.351, 9.626, 21.34], [9.196, 7.846, 14.942], [8.342, 2.344, 18.05], [6.467, 7.876, 21.047], [5.024, 6.14, 19.219], [6.374, 8.996, 16.137], [7.321, 1.065, 14.534], [1.702, 3.52, 11.106], [1.892, 1.164, 15.076], [1.596, 3.554, 14.587], [4.382, 0.892, 18.797], [1.496, 5.319, 14.176], [6.505, 9.841, 17.726], [5.535, 7.825, 10.583], [8.25, 2.195, 14.906], [9.791, 2.011, 14.903], [0.674, 7.139, 12.718], [2.046, 6.099, 15.687], [5.141, 9.535, 19.098], [7.246, 5.206, 14.624], [2.719, 2.414, 14.501], [10.435, 4.475, 17.032]]}, "run_times": ["melt and quench of 2 cells with the learned potential PET-MAD, 64 runs (162 atoms): 2,162 to 5,181 s each on 4 vCPUs (AMD EPYC, Intel Xeon).", "r²SCAN relaxation, 127 runs (162 atoms): 99 to 544 s each on 16 vCPUs (AMD EPYC, Intel Xeon).", "HSE06 single point, 4 runs (162 atoms): 390 to 727 s each on 16 vCPUs (AMD EPYC, Intel Xeon)."]}